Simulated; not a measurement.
{"formula": "MgHg2CdSe4", "space_group": "I-42m", "property": "large polarons", "method": {"name": "r²SCAN+rVV10, by Fröhlich's model and Feynman's solution of it, from the band masses, the Born charges and the vibrations at Γ, with the response to a field in r²SCAN", "program": "dft", "known_error": "In our tests on six simple semiconductors and halides, the electrons' coupling lay within 20% of the value that follows from measurements in five (listed by Devreese, arXiv:cond-mat/0004497) and was half of it in CuCl (whose measured phonon we took from memory), and holes, edges of d or f bands and compounds of Pb, Bi or Po weren't tested."}, "notes": ["Spin–orbit coupling is left out. Where the edge is made of the p, d or f levels of Hg or Se, it can change a mass severalfold, and the other values change with the mass.", "Masses are in electron masses, at the polar phonons' energy from each band edge, and α is the Fröhlich coupling. The model leaves out short-range forces, which can trap a carrier whatever its α.", "The remaining notes are on the crystal's structure and ground state.", "Without spin–orbit coupling, a narrow gap in r²SCAN+rVV10 of a compound of Sb, Te, Hg or Tl can be too wide as well as too narrow."], "caution": "Some of these results are doubtful; see the notes after them.", "values": {"electron_frohlich_coupling": null, "electron_polaron_binding_meV": null, "electron_polaron_mass_m_e": null, "hole_frohlich_coupling": null, "hole_polaron_binding_meV": null, "hole_polaron_mass_m_e": null, "mean_longitudinal_polar_phonon_meV": null}, "structure": {"cell": {"a": 6.097, "c": 12.075}, "sites": [["Mg", "2a", 0, 0, 0], ["Hg", "4d", 0, 0.5, 0.25], ["Cd", "2b", 0, 0, 0.5], ["Se", "8i", 0.2445, 0.2445, 0.1208]], "relaxed_in": "r²SCAN+rVV10", "starting_structure": "a calculated one from the Alexandria database"}, "ground_state": {"method": "r²SCAN+rVV10", "program": "dft", "energy_above_hull_meV_per_atom": 28, "magnetic_order": "none"}, "notes_on_the_results": {"notes": ["A polar vibration is so soft that the coupling depends on small errors in the forces. The lowest polar one lies at 26 cm⁻¹, and its kinetic energy is 36% Hg, 31% Cd and 29% Se. Adding (2.5 meV)² to the square of each vibration's energy changes the coupling by more than our limit of 8%.", "ε∞ is 7.71 and ε₀ is 15.1, and 1/ε∞ − 1/ε₀, as a mean over directions, is 0.0632. The longitudinal polar modes that screen most lie between 4 and 36 meV. One mean stands for them only roughly. Of all this, only ε∞ counts as a value.", "Electrons, at Γ: the conductivity mass is 0.072, and α uses ⟨√m⟩² = 0.072. Summed over the polar modes, α is 0.55, and with a mean phonon of 15 meV the length √(ħ/2mω) is 59.2 Å. The polaron is bound by 8.4 meV, and its mass is 0.079. None of these numbers for the electrons counts as a value, since they rest on that soft vibration.", "Holes, at Γ: the conductivity mass is 0.55, and α uses ⟨√m⟩² = 0.50, over 2 bands. Summed over the polar modes, α is 1.44, and with a mean phonon of 15 meV the length √(ħ/2mω) is 22.5 Å. The polaron is bound by 22.3 meV, and its mass is 0.77. With the band's anisotropy, the coupling is taken to add to the polaron's mass as α = 1.81 would in a round band. By direction and band, the masses run from about 0.065 to 2.7 or more, so one mass stands for them only roughly. None of these numbers for the holes counts as a value, since they rest on that soft vibration.", "With so narrow a calculated gap, ε∞ and a light band's mass can be far off, and the polarons' values with them."]}, "run_times": {"this_property": ["r²SCAN+rVV10 finite-difference Γ-point phonons with their ground state, 2 runs (8 atoms): 82 s (200 k-points) and 4.2 min (800 k-points) on 16 vCPUs (AMD EPYC).", "r²SCAN DFPT permittivity and Born charges with their ground state (8 atoms, 200 k-points, further k-points of its own for the field's response): 44 s on 16 vCPUs (AMD EPYC).", "r²SCAN+rVV10 single point with band energies (8 atoms, 5×5×5 k-mesh, bands at 49 k-points): 23 s on 4 vCPUs (AMD EPYC).", "Together these used 1.7 vCPU-hours."]}}